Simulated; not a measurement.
{"formula": "La2Ni2Al", "space_group": "P4/mbm", "property": "orbital make-up of the electronic states", "method": {"name": "r²SCAN, with Löwdin's projections of the states", "program": "our DFT code", "known_error": "In our tests on 61 crystals, our DFT code and VASP agreed within 0.05 eV on a centre and 1 point on a share nine times in ten, but another choice of orbitals often changes a share by 10 to 60% of itself, and typically moves a centre by 0.1 eV, or by 0.3 for an early metal's d and 0.7 for a metal's p."}, "notes": ["Our DFT code projects the states on free atoms' orbitals, made orthogonal by Löwdin's method, and our own script averages over energy, so counts and shares are approximate.", "A shell's centre is the mean energy of the middle 80% of its filled states, over all its element's atoms, and its marks are the means around their 10% and 90% points. Its count includes its share of the bonds, so a formally empty shell has one too.", "Energies are from the Fermi level, and states are counted down to −12 eV, or −17 for La 5d and Al 3p. A shell may have gaps between its marks, so its centre is a mean and needn't be a level. Weight in a distant band can pull a mark far out, and the centre too.", "Densities of states are of both spins, and are converged to about 5%, except beside narrow peaks and in dips. Those at the Fermi level are averaged over about 0.1 eV, so beside a steep edge they take in its tail.", "The rest of the states lies in shells that aren't named, such as most elements' outer s, or in no orbital, as between the atoms. Most metals' empty p shells aren't projected on, so their neighbours' counts and shares take in part of that weight.", "The d shell of La is wide enough to take in part of the neighbours' states, so its weight in the filled states and at the Fermi level can be too high.", "The f shell of La is empty in the free atom, so its count is mixed in from other states, and its weight in the filled states and at the Fermi level depends much on the projection."], "values": {"filled_shells": {"La 5d": {"electrons_per_atom": 2.4, "centre_eV": -2.19, "lower_mark_eV": -4.5, "upper_mark_eV": -0.4}, "La 4f": {"electrons_per_atom": 0.2, "centre_eV": -1.43, "lower_mark_eV": -2.7, "upper_mark_eV": -0.2}, "Ni 3d": {"electrons_per_atom": 8.9, "centre_eV": -1.78, "lower_mark_eV": -2.5, "upper_mark_eV": -1.0}, "Al 3p": {"electrons_per_atom": 2.1, "centre_eV": -1.93, "lower_mark_eV": -6.1, "upper_mark_eV": -0.3}}, "states_at_the_fermi_level_per_eV_per_atom": 0.7, "mean_states_per_eV_per_atom_in_ranges_from_the_fermi_level": {"−1.5 to 0 eV": 1.22, "−0.3 to 0 eV": 0.75, "0 to 0.3 eV": 0.66, "0 to 1.5 eV": 0.73}, "shares_at_the_fermi_level_percent": {"La 5d": 37, "Ni 3d": 23, "Al 3p": 19, "La 4f": 6, "the rest": 15}, "states_at_the_fermi_level_per_eV_per_atom_of_its_element": {"La 5d": 0.65, "La 4f": 0.1, "Ni 3d": 0.4, "Al 3p": 0.67}}, "structure": {"cell": {"a": 7.354, "c": 3.942}, "sites": [["La", "4g", 0.1803, 0.6803, 0], ["Ni", "4h", 0.3772, 0.8772, 0.5], ["Al", "2b", 0, 0, 0.5]], "relaxed_in": "r²SCAN", "starting_structure": "a calculated one from the Alexandria database"}, "ground_state": {"method": "r²SCAN", "program": "our DFT code", "energy_above_hull_meV_per_atom": 73, "magnetic_order": "none"}, "notes_on_the_results": {"notes": ["Within 1.5 eV of the Fermi level the density of states, per eV and atom and averaged over about 0.1 eV, is highest (2.99) at −1.40 eV. It stays above half of that from −2.53 to −1.23 eV, which reaches beyond those 1.5 eV. Within 1.5 eV of the Fermi level it is lowest (0.60) at −0.40 eV.", "The remaining notes are on the crystal's structure and ground state.", "Another structure of this formula, one built by analogy in space group Immm, lies 48 meV per atom below the crystal."]}, "run_times": {"this_property": ["Our DFT code, r²SCAN single point with density of states (10 atoms, 225 k-points, 1,377-point k-mesh for the density of states): 18 s on 16 vCPUs (Intel Xeon)."]}}